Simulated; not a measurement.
{"formula": "C2H5N3O4S2", "space_group": "P2_12_12_1", "property": "refractive index and optical absorption", "method": {"name": "r²SCAN+rVV10 by independent particles, moved to HSE06's gap, without excitons, local fields, phonons or spin–orbit coupling", "program": "dft", "known_error": "In our tests on three crystals of molecules or rare-gas atoms the refractive index was 6 to 9% too high, partly because their relaxed cells are denser than the measured ones."}, "notes": ["Local fields, which are strong in a molecule or a molecular ion, would lower the index most along its bonds, and can halve the birefringence, though they hardly changed a carbonate's.", "The onsets rest on HSE06's gap, which is too narrow in such crystals, and leave out excitons, which lower a real edge and so take back much of that error, or reverse it. In our two tests, that gap lay 0.3 and 0.4 eV above the measured edge of absorption.", "Coordinates of k are in the reciprocal axes of the conventional cell.", "The remaining notes are on the crystal's structure and ground state.", "In a crystal of molecules, the gap in r²SCAN+rVV10 was typically 35 to 45% narrower than by G₀W₀ in our tests."], "structure": {"cell": {"a": 5.116, "b": 10.153, "c": 12.91}, "sites": [["C", "4a", 0.0716, 0.1644, 0.3715], ["C", "4a", 0.1825, 0.8625, 0.1467], ["H", "4a", -0.0042, 0.0564, 0.7115], ["H", "4a", 0.1101, 0.455, 0.4448], ["H", "4a", 0.151, 0.0658, 0.3695], ["H", "4a", 0.1723, 0.1705, 0.9717], ["H", "4a", 0.1855, 0.9481, 0.6364], ["O", "4a", 0.1068, 0.133, 0.9041], ["O", "4a", 0.2003, 0.4333, 0.0104], ["O", "4a", 0.2298, 0.2174, 0.0869], ["O", "4a", 0.2307, 0.4101, 0.1986], ["N", "4a", 0.036, 0.3715, 0.4096], ["N", "4a", 0.1565, 0.0398, 0.6666], ["N", "4a", 0.1819, 0.2607, 0.4192], ["S", "4a", 0.2008, 0.6427, 0.5976], ["S", "4a", 0.2209, 0.7025, 0.1895]], "relaxed_in": "r²SCAN+rVV10", "starting_structure": "a measured one from the Crystallography Open Database"}, "values": {"refractive_index_at_long_wavelengths": 1.71, "electronic_permittivity": 2.92, "refractive_index_at_589_nm": 1.73, "refractive_index_at_589_nm_by_polarisation": {"along a": 1.73, "along b": 1.82, "along c": 1.65}, "birefringence_at_long_wavelengths": 0.158, "birefringence_at_589_nm": 0.176, "abbe_number": 37, "onset_of_direct_absorption_at_1_per_μm_eV": 5.31, "onset_above_band_gap_eV": 0.02, "onset_of_direct_absorption_at_10_per_μm_eV": 5.33, "direct_absorption_at_589_nm_per_μm": 0, "efficiency_of_an_ideal_solar_cell_0.5_μm_thick_by_direct_absorption_percent": 0.0}, "ground_state": {"method": "r²SCAN+rVV10", "program": "dft", "energy_above_hull_meV_per_atom": 168, "magnetic_order": "none"}, "notes_on_the_results": {"notes": ["Every transition is moved up by 0.96 eV, which makes the least direct gap 5.31 eV, as in HSE06. That is also its band gap, to within 0.02 eV.", "The transition across r²SCAN+rVV10's least direct gap, at a point near k = (0.36, 0, 0), is weak: its Kane energy 2|p|²/m is 0.81 eV, as a mean over polarisations (0.00 along a, 2.4 along b and 0.00 along c). The first transition at that point whose mean Kane energy is 1 eV or more lies 0.16 eV higher. But absorption is strong just above that gap, so the transition across the least direct gap doesn't describe the edge.", "The polarisations' onsets lie close together: their spread, from where one reaches 1 per μm to where all do, is 0.03 eV.", "Up to 12 eV, the mean ε₂, smoothed by 0.1 eV, has 5 peaks, of which the lowest in energy and the most prominent are 3.0 at 5.5 eV, 2.2 at 8.0 eV, 1.3 at 9.0 eV and 3.1 at 10.6 eV."]}, "run_times": {"this_property": ["HSE06 single point with band energies (64 atoms, 8 k-points, bands at 6 k-points): 54 s on 32 vCPUs (Intel Xeon).", "r²SCAN+rVV10 single point with independent-particle optics (64 atoms, 36 k-points, 18-point k-mesh for the optics, 287 bands, k·p interpolation between the k-points): 93 s on 16 vCPUs (Intel Xeon).", "r²SCAN+rVV10 single point with independent-particle optics (64 atoms, 36 k-points, 1 k-point for the optics, 98 empty bands): 99 s on 16 vCPUs (Intel Xeon).", "Together these used 80 vCPU-minutes."]}}